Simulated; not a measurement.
{"formula": "MnFeS2", "space_group": "P-4m2", "property": "lattice thermal conductivity", "of": {"temperature_K": 300}, "method": {"name": "the phonons' Boltzmann equation with three-phonon, four-phonon and isotope scattering but none by spins, and wave-like tunnelling between branches, on forces from r²SCAN+rVV10", "program": "The DFT code, phono3py 4.13 and FourPhonon 1.3, with our own scripts for the force constants", "known_error": "In our test of r²SCAN+rVV10 near 300 K on 14 crystals of layers or chains, and none of molecules, it was typically a factor of 1.4 from the measured value, and mostly too high. None of those was a metal or a magnet, or held hydrogen."}, "notes": ["The conductivity is a mean over directions, for the perfect lattice as it is at 0 K, whether or not that survives to this temperature.", "The force constants were fitted to the forces in 128 randomly displaced supercells, without the long-range forces of Born charges, for which the crystal's gap in r²SCAN+rVV10 is too narrow.", "Across weak bonds the value is the least sure: in three layered crystals, other random supercells moved it by 11 to 24%, and the ratio of the best direction to the worst by up to 37%.", "The forces are those of the ferrimagnetic state that was calculated, at 0 K. Heat that the spins carry is left out, and so is their scattering of phonons. That scattering would lower the lattice's part, above all where the spins are disordered. In our test at 300 K, MnF₂, MnO and MnTe, and NiO and Fe₂O₃ with a U, came out at 0.7 to 1.4 times their measured conductivities, but Cr₂O₃ at 3.4 times.", "The strongest bonds set the cubic forces' share, which says little of a loosely held atom.", "The carriers' medians are weighted by the heat that each mode carries, and that of the free path needn't be the product of the other two. These medians follow whichever modes still carry the heat, so more scattering can raise them.", "The carriers' speed along a direction is only its part that way, and the figures that name no direction are of the mean.", "Branches are counted from the lowest at each wavevector.", "The phonons' mesh has 3,757 wavevectors, and a listed mode's share of the heat is that of all its equivalent wavevectors together. The modes nearest Γ also stand for the longer waves that the mesh misses, so their shares, and those of the lowest frequencies, depend on the mesh. The four-phonon rates are sampled at random, so the lifetime and share of a mode that is scattered mostly that way can be far off.", "Tunnelling between branches is in the conductivity, and is left out of the shares of the heat and of the medians.", "The grains' walls are taken to scatter every phonon. The values by axis within one grain include tunnelling.", "The crystal is taken as perfectly ordered, and any mixing of its elements on one kind of site, as in a solid solution, would usually lower the conductivity, and greatly if their masses differ widely.", "The heat capacity and the diffusivity too are the vibrations' alone.", "Wavevectors q are in the reciprocal axes of the conventional cell.", "The remaining notes are on the crystal's structure and ground state.", "r²SCAN's large moments can open a gap in a chalcogenide or pnictide of Fe, Co or Ni that is really a metal, as FeSe is, though a real gap may also be over twice as wide.", "r²SCAN+rVV10 can choose the wrong magnetic order, or give one to a crystal that really has none."], "caution": "The crystal's structure or ground state is in some doubt; see the notes after the results.", "structure": {"cell": {"a": 3.99, "c": 4.768}, "sites": [["Mn", "1a", 0, 0, 0], ["Fe", "1b", 0.5, 0.5, 0], ["S", "2g", 0, 0.5, 0.2588]], "relaxed_in": "r²SCAN+rVV10", "starting_structure": "a calculated one from the Alexandria database"}, "values": {"conductivity_W_per_m_K": 11, "conductivity_by_axis_W_per_m_K": {"a": 15, "b": 15, "c": 2.5}, "isotopically_pure_conductivity_W_per_m_K": 11, "conductivity_in_100_nm_grains_W_per_m_K": 6.4, "conductivity_by_axis_within_one_100_nm_grain_W_per_m_K": {"a": 8.9, "b": 8.9, "c": 1.5}, "frequency_below_which_heat_is_carried_in_100_nm_grains_cm-1": {"50%": 67, "90%": 157}, "percent_of_heat_by_the_lowest_three_branches_in_100_nm_grains": 88, "lattice_thermal_diffusivity_mm2_per_s": 5.3, "isochoric_heat_capacity_MJ_per_m3_K": 1.98, "heat_carriers": {"median_free_path_nm": 51, "median_speed_km_per_s": 2.8, "median_lifetime_ps": 20, "percent_of_heat_capacity_that_carries_half_the_heat": 2.0}, "heat_carriers_along_the_best_direction": {"median_speed_km_per_s": 2.3, "median_lifetime_ps": 19, "percent_of_heat_capacity_that_carries_half_the_heat": 1.3}, "heat_carriers_along_the_worst_direction": {"median_speed_km_per_s": 1.1, "median_lifetime_ps": 25, "percent_of_heat_capacity_that_carries_half_the_heat": 0.57}, "frequency_below_which_heat_is_carried_cm-1": {"50%": 55, "90%": 138}, "percent_of_heat_by_frequency_cm-1": {"0 to 20": 6, "20 to 40": 23, "40 to 60": 27, "60 to 80": 19, "80 to 100": 8, "100 to 120": 4, "120 to 140": 4, "140 to 160": 4, "160 to 180": 3, "over 180": 2}, "percent_of_heat_by_branch": {"1": 18, "2": 30, "3": 45, "4": 4, "5": 2, "6": 1, "7 to 12": 1}, "modes_that_carry_the_most_heat": [{"branch": 3, "at": "q = (1/17, 0, 0)", "equivalent_wavevectors": 4, "frequency_cm-1": 22, "speed_km_per_s": 4.3, "lifetime_ps": 180, "percent_of_heat": 3.7}, {"branch": 3, "at": "q = (2/17, 1/17, 1/13)", "equivalent_wavevectors": 16, "frequency_cm-1": 54, "speed_km_per_s": 4.5, "lifetime_ps": 44, "percent_of_heat": 2.5}, {"branch": 2, "at": "q = (1/17, 0, 0)", "equivalent_wavevectors": 4, "frequency_cm-1": 17, "speed_km_per_s": 3.5, "lifetime_ps": 180, "percent_of_heat": 2.4}, {"branch": 3, "at": "q = (1/17, 1/17, 1/13)", "equivalent_wavevectors": 8, "frequency_cm-1": 38, "speed_km_per_s": 4.5, "lifetime_ps": 63, "percent_of_heat": 2.2}, {"branch": 3, "at": "q = (1/17, 1/17, 0)", "equivalent_wavevectors": 4, "frequency_cm-1": 35, "speed_km_per_s": 5.0, "lifetime_ps": 87, "percent_of_heat": 2.0}, {"branch": 3, "at": "q = (2/17, 1/17, 0)", "equivalent_wavevectors": 8, "frequency_cm-1": 53, "speed_km_per_s": 4.7, "lifetime_ps": 51, "percent_of_heat": 1.7}, {"branch": 2, "at": "q = (2/17, 1/17, 1/13)", "equivalent_wavevectors": 16, "frequency_cm-1": 33, "speed_km_per_s": 3.0, "lifetime_ps": 56, "percent_of_heat": 1.4}, {"branch": 3, "at": "q = (1/17, 0, 1/13)", "equivalent_wavevectors": 8, "frequency_cm-1": 28, "speed_km_per_s": 3.9, "lifetime_ps": 42, "percent_of_heat": 1.2}], "heat_capacity_weighted_anharmonic_linewidth_percent_of_frequency": 1.5, "cubic_forces_at_classical_thermal_displacements_percent_of_harmonic": 21, "four_phonon_percent_of_heat_carrying_phonons_scattering": 18, "tunnelling_percent_of_conductivity": 1}, "ground_state": {"method": "r²SCAN+rVV10", "program": "dft", "energy_above_hull_meV_per_atom": 111, "magnetic_order": "ferrimagnetic"}, "notes_on_the_results": {"notes": ["The conductivity would be 28% higher without four-phonon scattering, and 8% lower in the relaxation-time approximation.", "Our own correction for the longest sound waves, which phono3py's mesh samples poorly, gives 7% of the conductivity.", "By the fitted force constants, the lowest optical mode at Γ is 151 cm⁻¹, moving the atoms mostly along c, with 52% of its kinetic energy on Fe and 48% on Mn; and the lowest mode of the waves that double the cell, at Z, is 50 cm⁻¹, moving the atoms mostly perpendicular to c, with 34% of its kinetic energy on Fe, 33% on S and 33% on Mn. A mode can be low because its atoms are heavy, so these shares needn't show which atom is held most loosely.", "A separate calculation of its harmonic spectrum, by frozen waves, found no imaginary mode at its own wavevectors.", "The remaining notes are on the crystal's structure and ground state.", "The crystal's relaxation moved far from the starting structure.", "Another structure of this formula, one from Alexandria in space group P4/mmm, lies 26 meV per atom below the crystal."]}, "run_times": {"this_property": ["Drawing of randomly displaced supercells: 1 s on 4 vCPUs (AMD EPYC).", "r²SCAN+rVV10 single point, 132 runs (spin-polarised): from 19 s (16 atoms, 48 k-points) to 2.5 min (32 atoms, 80 k-points) on 16 vCPUs, summing to 1.8 h.", "phono3py and FourPhonon, phonon Boltzmann transport with three-phonon scattering and randomly sampled four-phonon processes, after a fit of force constants to given forces (4 atoms, 3,757 three-phonon q-points): 3.3 min on 16 vCPUs (AMD EPYC).", "Together these used 30 vCPU-hours."]}}